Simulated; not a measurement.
{"formula": "Ag3Br3Cl2", "space_group": "Cm", "property": "band gap", "method": {"name": "HSE06, without phonons or spin–orbit coupling, but for the values that name the coupling", "program": "dft", "known_error": "In our tests on 80 compounds of Cu or Ag, HSE06 missed the measured gap by 0.35 eV on average, and was usually too narrow."}, "notes": ["HSE06's band edges were sought on its k-mesh, at points where the ground state's bands lie at or near their edges, and where its own levels pointed to a narrower gap. So a place that symmetry doesn't fix is usually taken from those bands, and is only rough.", "The change that spin–orbit coupling makes to the gap is from HSE06 made self-consistent with it.", "Coordinates of k are in the reciprocal axes of the conventional cell."], "caution": "Some of these results are doubtful; see the notes after them.", "structure": {"cell": {"a": 11.588, "b": 5.986, "c": 12.281, "beta": 90.65}, "sites": [["Ag", "2a", 0, 0, 0], ["Ag", "2a", 0.0034, 0, 0.3955], ["Ag", "2a", 0.0613, 0, 0.6962], ["Ag", "2a", 0.6006, 0, 0.198], ["Ag", "2a", 0.6634, 0, 0.8922], ["Ag", "2a", 0.6733, 0, 0.5017], ["Br", "2a", 0.0865, 0, 0.1981], ["Br", "2a", 0.1915, 0, 0.514], ["Br", "2a", 0.5768, 0, 0.6959], ["Br", "2a", 0.7847, 0, 0.0704], ["Br", "2a", 0.7912, 0, 0.3201], ["Br", "2a", 0.8753, 0, 0.8215], ["Cl", "2a", 0.1725, 0, 0.8809], ["Cl", "2a", 0.4903, 0, 0.0123], ["Cl", "2a", 0.4944, 0, 0.3799], ["Cl", "2a", 0.8884, 0, 0.5656]], "relaxed_in": "r²SCAN+rVV10", "starting_structure": "a calculated one from the Alexandria database"}, "values": {"band_gap_eV": 0.17, "gap_type": "indirect", "valence_top_at": "near k = (0, 0.41, 0.5)", "conduction_bottom_at": "zone-boundary point k = (1, 0, −0.5)", "least_direct_gap_eV": 0.25, "least_direct_gap_at": "near k = (0, 0.41, 0.5)", "band_gap_with_spin_orbit_eV": 0.16, "least_direct_gap_with_spin_orbit_eV": 0.23}, "ground_state": {"method": "r²SCAN+rVV10", "program": "dft", "energy_above_hull_meV_per_atom": 38, "band_gap_eV": 0.0, "magnetic_order": "none"}, "notes_on_the_results": {"notes": ["In so narrow a gap the coupling may have inverted the bands, which this calculation doesn't check.", "The remaining notes are on the crystal's structure and ground state.", "The crystal's relaxation moved far from the starting structure.", "The ground state's bands, in r²SCAN+rVV10, touch or overlap only slightly, and that functional can close a real gap."]}, "run_times": {"this_property": ["HSE06 single point with band energies, 3 runs (16 atoms, 50 k-points): from 1.8 min to 2.5 min (both of those: bands at 7 k-points) on 32 vCPUs (Intel Xeon), summing to 6.2 min.", "HSE06 single point with band energies, 6 runs (16 atoms): from 51 s (9 k-points, bands at 8 k-points) to 79 s (24 k-points, bands at 5 k-points) on 16 vCPUs (Intel Xeon), summing to 6.5 min.", "HSE06 single point (16 atoms, 50 k-points): 2.0 min on 32 vCPUs (Intel Xeon).", "HSE06 single point, 2 runs (16 atoms): 17 s (9 k-points) and 49 s (24 k-points) on 16 vCPUs (Intel Xeon).", "r²SCAN+SOC single point with band energies (16 atoms, 81 k-points, with a search for the band edges over many further k-points): 74 s on 16 vCPUs (Intel Xeon).", "HSE06+SOC single point with band energies, 2 runs (16 atoms, 24 k-points): 7.7 min (bands at 3 k-points) and 25 min (bands at 14 k-points) on 16 vCPUs (Intel Xeon).", "r²SCAN single point (16 atoms, 24 k-points): 23 s on 4 vCPUs (Intel Xeon).", "r²SCAN single point (16 atoms, 243 k-points): 48 s on 16 vCPUs (Intel Xeon).", "r²SCAN single point with band energies, 3 runs (16 atoms, 120 k-points): from 23 s (bands at 17 k-points) to 64 s (bands at 171 k-points) on 16 vCPUs (Intel Xeon), summing to 1.9 min.", "Together these used 16 vCPU-hours."]}}